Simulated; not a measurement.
{"formula": "Ta3Nb7", "space_group": "C2/m", "property": "relaxed structure and formation energy", "method": {"name": "r²SCAN", "program": "dft", "known_error": "On alloys and other crystals with few anions or none in our tests, it missed measured formation enthalpies by 0.05 eV per atom and volumes by 1.5% on average. Its competing phases and elements may have used one too. Put on one zero, their energies agreed within 0.13 meV per atom in nine of ten, but about one magnetic run in fifty ended in another state."}, "notes": ["A learned potential took the relaxation's first steps, and DFT finished it. No distortion of lower symmetry was looked for, except any that an order of spins or orbitals brings, so the crystal may be unstable against one.", "The values with spin–orbit coupling rest on a further run, with no atom moved. All the others leave it out.", "The hull is built from a list of measured and predicted phases of these elements, in the same method. Most of those were relaxed by a learned potential and then loosely by DFT, which in a few left the potential's cell as it was.", "In our tests the cohesive energies of 22 transition metals missed by 0.4 eV per atom on average, and a compound carries its elements' errors in proportion.", "The states at the Fermi level are averaged over about 0.1 eV.", "A label such as Ta1 counts that element's sites, in the structure's order.", "The formation energy is relative to bcc Ta and bcc Nb.", "Our list of phases has no other structure of this formula, so none was compared."], "values": {"formation_energy_eV_per_atom": 0.001, "energy_above_hull_meV_per_atom": 5, "cohesive_energy_eV_per_atom": 6.89, "band_gap_eV": 0.0, "states_at_fermi_level_per_eV_per_atom": 1.33, "unenhanced_sommerfeld_coefficient_mJ_per_K2_per_mol_of_atoms": 3.14, "density_g_per_cm3": 10.99, "volume_Å3_per_atom": 18.03, "magnetic_order": "none", "formation_energy_with_spin_orbit_eV_per_atom": -0.002, "band_gap_with_spin_orbit_eV": 0.0, "states_at_fermi_level_with_spin_orbit_per_eV_per_atom": 1.34, "dimensions_of_bonding": 3, "is_polar": false, "nearest_neighbours_Å": {"Nb–Nb": 2.84, "Ta–Nb": 2.84}, "neighbours": {"Ta1": "12 Nb (8 at 2.86 to 2.88 and 4 at 3.30 Å) and 2 Ta at 3.28 Å", "Ta2": "11 Nb (6 at 2.84 to 2.87 and 5 at 3.27 to 3.32 Å) and 3 Ta (2 at 2.89 and 1 at 3.28 Å)", "Nb1": "4 Ta (2 at 2.86 and 2 at 2.87 Å) and 10 Nb (4 at 2.86, 2 at 3.29 and 4 at 3.30 Å)", "Nb2": "9 Nb (5 at 2.84 to 2.87 and 4 at 3.29 to 3.33 Å) and 5 Ta (3 at 2.86 to 2.88 and 2 at 3.27 Å)", "Nb3": "9 Nb (7 at 2.85 to 2.87 and 2 at 3.30 to 3.31 Å) and 5 Ta (1 at 2.87, 2 at 3.30 and 2 at 3.32 Å)", "Nb4": "9 Nb (4 at 2.84 to 2.87 and 5 at 3.30 to 3.33 Å) and 5 Ta (2 at 2.84, 2 at 2.86 and 1 at 3.32 Å)"}, "lowest_mixture_of_other_formulas": [{"formula": "Ta2Nb3", "space_group": "C2/m", "share_of_atoms": 0.529, "formation_energy_eV_per_atom": -0.005, "structure_is_by_analogy": true}, {"formula": "Ta3Nb13", "space_group": "Amm2", "share_of_atoms": 0.471, "formation_energy_eV_per_atom": -0.003, "structure_is_from": "Alexandria"}], "energy_above_that_mixture_meV_per_atom": 5}, "measured": ["Measured on Nb0.7Ta0.3 (alloy, Im-3m): Sommerfeld coefficient 6.75 mJ/(K²·mol of atoms).", "Measured on Nb0.7Ta0.3 (alloy, Im-3m): Sommerfeld coefficient 6.95 mJ/(K²·mol of atoms)."], "structure": {"cell": {"a": 13.609, "b": 4.672, "c": 5.731, "beta": 98.17}, "sites": [["Ta", "2a", 0, 0, 0], ["Ta", "4i", 0.1992, 0, 0.3955], ["Nb", "2c", 0, 0, 0.5], ["Nb", "4i", 0.2008, 0, 0.8951], ["Nb", "4i", 0.4001, 0, 0.2993], ["Nb", "4i", 0.3996, 0, 0.7988]], "relaxed_in": "r²SCAN", "before_relaxation": {"source": "a calculated one from the Alexandria database", "space_group": "C2/m", "cell": {"a": 13.597, "b": 4.685, "c": 5.781, "beta": 97.72}, "sites": [["Ta", "2a", 0, 0, 0], ["Ta", "4i", 0.1993, 0, 0.396], ["Nb", "2c", 0, 0, 0.5], ["Nb", "4i", 0.2008, 0, 0.8953], ["Nb", "4i", 0.4002, 0, 0.299], ["Nb", "4i", 0.3997, 0, 0.7988]]}}, "notes_on_the_results": {"notes": ["The relaxed crystal is itself among the listed phases, one from Alexandria.", "No lower state came from starting with parallel or opposed spins."]}, "run_times": {"relaxation_and_ground_state": ["The learned potential PET-MAD, first guess at the structure, which DFT may not use (10 atoms): 16 s on 4 vCPUs (AMD EPYC).", "r²SCAN single point, 22 runs (10 atoms): from 9 s (192 k-points, light settings) to 45 s (576 k-points) on 4 vCPUs, summing to 9.1 min.", "r²SCAN single point, 2 runs (10 atoms, 192 k-points, spin-polarised, light settings): 8 to 14 s each on 16 vCPUs (AMD EPYC).", "r²SCAN relaxation, 2 runs (10 atoms): 29 s (200 k-points, 6 steps) and 65 s (576 k-points, 5 steps) on 4 vCPUs (Intel Xeon 6975P-C).", "r²SCAN single point with band energies (10 atoms, 270 k-points, bands at 341 k-points): 40 s on 4 vCPUs (Intel Xeon 6975P-C).", "r²SCAN single point with density of states (10 atoms, 100 k-points, 800-point k-mesh for the density of states): 36 s on 4 vCPUs (AMD EPYC 7R43).", "r²SCAN+SOC single point with density of states (10 atoms, 100 k-points, 800-point k-mesh for the density of states): 25 s on 16 vCPUs (AMD EPYC).", "Together these used 61 vCPU-minutes."]}}